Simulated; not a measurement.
{"formula": "Sr2H3I", "space_group": "P-3m1", "property": "surface energy and band edges", "of": {"face": "(1 0 -1 1)", "termination": "half a plane of H, with H at 0.63 Å and Sr2I at 1.65 Å beneath it as cut"}, "method": {"name": "r²SCAN on a slab, with HSE06 for the band edges that are marked so", "program": "dft", "known_error": "In our tests on ten faces, ionisation energies were on average 0.4 eV off in HSE06 and 0.8 in r²SCAN, and up to 1.1 and 1.7 too low (MgO), and seven faces' affinities 0.3 and 0.4 eV off on average, and up to 0.9 and 1.2; the surface energy is untested."}, "notes": ["The cut leaves half of one plane on each side, and a face that ends in a whole plane can have very different values.", "The cut breaks 13.9 Sr–H (2.46 to 2.80 Å) and 5.6 Sr–I (3.47 Å) bonds per nm², besides 8.3 H–H (2.68 Å) contacts, for the two new faces together.", "The slab is bare and stoichiometric. A learned potential (PET-OMat) chose its cut and starting positions, from which r²SCAN relaxed it, with its middle held. A reconstruction may have been missed.", "The values leave out spin–orbit coupling.", "The remaining notes are on the crystal's structure and ground state.", "The gap in r²SCAN is typically 20 to 30% too narrow, by our tests."], "values": {"surface_energy_J_per_m2": 0.35, "ionisation_energy_eV": 4.07, "electron_affinity_eV": 1.43, "ionisation_energy_hse06_eV": 4.33, "electron_affinity_hse06_eV": 1.34, "gap_at_face_eV": 2.65, "tensile_surface_stress_averaged_over_directions_N_per_m": 0.2, "outer_atoms_move_out_from_slab_middle_A": {"H": -0.55}}, "structure": {"cell": {"a": 4.237, "c": 7.672}, "sites": [["Sr", "2d", "1/3", "2/3", 0.1785], ["H", "1a", 0, 0, 0], ["H", "2d", "1/3", "2/3", 0.8568], ["I", "1b", 0, 0, 0.5]], "relaxed_in": "r²SCAN", "starting_structure": "a calculated one from the Materials Project", "slab": {"atoms": 84, "thickness_A": 23.2, "surface_cell": {"a": 8.47, "b": 8.76, "gamma": 76.0}}}, "ground_state": {"method": "r²SCAN", "program": "dft", "energy_above_hull_meV_per_atom": 2, "magnetic_order": "none"}, "run_times": {"this_property": ["The learned potential PET-OMat, first guess at the structure, which DFT may not use (6 atoms): 8 s on 4 vCPUs (Intel Xeon).", "The learned potential PET-OMat, screening and relaxations of candidate slabs, 3 runs (at most 128 atoms): from 38 s (1 face) to 2.9 min (12 faces) on 16 vCPUs, summing to 4.7 min.", "r²SCAN relaxation in a fixed cell, 5 runs (cell with vacuum): from 7 s (24 atoms, 12 k-points, 5 steps) to 77 s (84 atoms, 4 k-points, 4 steps) on 16 vCPUs, summing to 2.7 min.", "r²SCAN relaxation in a fixed cell (48 atoms, 6 k-points, cell with vacuum, 5 steps): 4 s on one H100 GPU.", "r²SCAN single point, 6 runs: from 4 s (12 atoms, 60 k-points) to 48 s (48 atoms, 4 k-points, cell with vacuum) on 4 vCPUs, summing to 1.9 min.", "r²SCAN single point, 6 runs (cell with vacuum): from 10 s (36 atoms, 15 k-points) to 40 s (84 atoms, 9 k-points) on 16 vCPUs, summing to 2.2 min.", "r²SCAN single point with band energies, 3 runs (cell with vacuum): from 41 s (36 atoms, 15 k-points, bands at 26 k-points) to 1.9 min (84 atoms, 9 k-points, bands at 20 k-points) on 16 vCPUs (Intel Xeon), summing to 3.7 min.", "r²SCAN single point with band energies, 2 runs (6 atoms, bands at 1 k-point): 5 s (81 k-points) and 5 s (75 k-points) on 4 vCPUs (Intel Xeon).", "HSE06 single point with band energies (6 atoms, 81 k-points, bands at 4 k-points): 9 s on 16 vCPUs (Intel Xeon).", "HSE06 single point, 3 runs (cell with vacuum): from 34 s (24 atoms, 6 k-points) to 2.0 min (60 atoms, 4 k-points) on 16 vCPUs (Intel Xeon), summing to 3.4 min.", "Together these used 4.6 vCPU-hours and 4 s of an H100.", "These runs were for 3 cuts of its faces together."]}}